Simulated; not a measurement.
{"formula": "InF3", "space_group": "Pm-3m", "property": "band gap", "method": {"name": "HSE06, without phonons or spin–orbit coupling, but for the values that name the coupling", "program": "dft"}, "values": {"band_gap_eV": 6.14, "gap_type": "indirect", "valence_top_at": "R", "conduction_bottom_at": "Γ", "least_direct_gap_eV": 6.9, "least_direct_gap_at": "Γ", "band_gap_with_spin_orbit_eV": 6.12}, "measured": ["Measured on InF3 (R-3c): band gap 8.2 eV."], "structure": {"cell": {"a": 4.136}, "sites": [["In", "1a", 0, 0, 0], ["F", "3d", 0.5, 0, 0]], "relaxed_in": "r²SCAN", "starting_structure": "a calculated one from the Open Quantum Materials Database"}, "ground_state": {"method": "r²SCAN", "program": "dft", "energy_above_hull_meV_per_atom": 18, "band_gap_eV": 4.92, "magnetic_order": "none"}, "notes_on_the_results": {"notes": ["The gap with spin–orbit coupling is HSE06's, less the 0.02 eV that the coupling takes from the gap in r²SCAN on this structure.", "The remaining notes are on the crystal's structure and ground state.", "The crystal's relaxation began in space group R-3m with 4 atoms in the primitive cell, and ended within 0.03 Å of the higher symmetry of space group Pm-3m.", "The crystal lies 18 meV per atom above another structure of this formula, a measured one (COD 1535574) in space group R-3c."], "on_the_method": {"known_error": "In our tests on 19 halides to which it gave over 6 eV, HSE06 was 2 eV narrower than the measured gap on average."}}, "run_times": {"this_property": ["HSE06 single point with band energies, 2 runs (4 atoms, 5×5×5 k-mesh): 7 s (bands at 2 k-points) and 7 s (bands at 1 k-point) on 16 vCPUs (AMD EPYC).", "r²SCAN+SOC single point with band energies (4 atoms, 128 k-points, with a search for the band edges over many further k-points): 7 s on 4 vCPUs (AMD EPYC).", "Together these used 4.2 vCPU-minutes.", "Of these, the runs added for a study of the band edges with spin–orbit coupling (methods run: r²SCAN+SOC) used 28 vCPU-seconds.", "A calculation may also rest on runs that weren't added for it."]}}